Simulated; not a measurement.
{"formula": "SbS2", "space_group": "C2/m", "property": "lattice thermal conductivity", "of": {"temperature_K": 300}, "method": {"name": "the phonons' Boltzmann equation with three-phonon, four-phonon and isotope scattering, and wave-like tunnelling between branches, on forces from r²SCAN+rVV10", "program": "The DFT code, phono3py 4.13 and FourPhonon 1.3, with our own scripts for the force constants", "known_error": "In our test of r²SCAN+rVV10 near 300 K on 14 crystals of layers or chains, and none of molecules, it was typically a factor of 1.4 from the measured value, and mostly too high."}, "notes": ["The conductivity is a mean over directions, for the perfect lattice as it is at 0 K, whether or not that survives to this temperature.", "The force constants were fitted to the forces in 118 randomly displaced supercells, with Born charges found by perturbation theory with r²SCAN.", "The strongest bonds set the cubic forces' share, which says little of a loosely held atom.", "The carriers' medians are weighted by the heat that each mode carries, and that of the free path needn't be the product of the other two. These medians follow whichever modes still carry the heat, so more scattering can raise them.", "Branches are counted from the lowest at each wavevector.", "The phonons' mesh has 750 wavevectors, and a listed mode's share of the heat is that of all its equivalent wavevectors together. The modes nearest Γ also stand for the longer waves that the mesh misses, so their shares, and those of the lowest frequencies, depend on the mesh. The four-phonon rates are sampled at random, so the lifetime and share of a mode that is scattered mostly that way can be far off.", "Tunnelling between branches is in the conductivity, and is left out of the shares of the heat and of the medians.", "The grains' walls are taken to scatter every phonon.", "An element's sites are numbered in the order in which the structure lists them.", "Wavevectors q are in the reciprocal axes of the conventional cell.", "The values leave out spin–orbit coupling.", "The remaining notes are on the crystal's structure and ground state.", "The gap in r²SCAN+rVV10 is typically 20 to 30% too narrow, by our tests."], "caution": "Some of these results are doubtful; see the notes after them.", "values": {"conductivity_W_per_m_K": 1.7, "conductivity_by_axis_W_per_m_K": {"a": null, "b": 3.4, "c": null}, "principal_conductivities_W_per_m_K": [null, null, 3.4], "isotopically_pure_conductivity_W_per_m_K": 1.7, "conductivity_in_100_nm_grains_W_per_m_K": 1.5, "frequency_below_which_heat_is_carried_in_100_nm_grains_cm-1": {"50%": 49, "90%": 126}, "percent_of_heat_by_the_lowest_three_branches_in_100_nm_grains": 45, "lattice_thermal_diffusivity_mm2_per_s": 1.1, "isochoric_heat_capacity_MJ_per_m3_K": 1.59, "heat_carriers": {"median_free_path_nm": 9.2, "median_speed_km_per_s": 1.9, "median_lifetime_ps": 4.8, "percent_of_heat_capacity_that_carries_half_the_heat": 3.5}, "frequency_below_which_heat_is_carried_cm-1": {"50%": 46, "90%": 115}, "percent_of_heat_by_frequency_cm-1": {"0 to 20": 11, "20 to 40": 29, "40 to 60": 28, "60 to 80": 12, "80 to 100": 8, "100 to 120": 3, "120 to 140": 2, "140 to 160": 2, "160 to 180": 2, "over 180": 3}, "percent_of_heat_by_branch": {"1": 18, "2": 19, "3": 12, "4": 9, "5": 5, "6": 4, "7 to 36": 32}, "modes_that_carry_the_most_heat": [{"branch": 3, "at": "q = (0, 1/15, 0)", "equivalent_wavevectors": 2, "frequency_cm-1": 25, "speed_km_per_s": 4.3, "lifetime_ps": 16, "percent_of_heat": 1.5}, {"branch": 2, "at": "q = (0, 1/15, 0)", "equivalent_wavevectors": 2, "frequency_cm-1": 16, "speed_km_per_s": 2.8, "lifetime_ps": 35, "percent_of_heat": 1.4}, {"branch": 2, "at": "q = (0, 1/15, 1/5)", "equivalent_wavevectors": 4, "frequency_cm-1": 18, "speed_km_per_s": 2.5, "lifetime_ps": 24, "percent_of_heat": 1.3}, {"branch": 2, "at": "q = (0, 0, 1/5)", "equivalent_wavevectors": 2, "frequency_cm-1": 12, "speed_km_per_s": 2.1, "lifetime_ps": 44, "percent_of_heat": 1.0}, {"branch": 1, "at": "q = (1/5, 0, −1/5)", "equivalent_wavevectors": 2, "frequency_cm-1": 11, "speed_km_per_s": 2.0, "lifetime_ps": 39, "percent_of_heat": 0.8}, {"branch": 2, "at": "q = (2/5, 1/15, 0)", "equivalent_wavevectors": 4, "frequency_cm-1": 24, "speed_km_per_s": 2.6, "lifetime_ps": 16, "percent_of_heat": 0.8}, {"branch": 4, "at": "q = (1/5, 0, 1/5)", "equivalent_wavevectors": 2, "frequency_cm-1": 31, "speed_km_per_s": 3.5, "lifetime_ps": 15, "percent_of_heat": 0.7}, {"branch": 1, "at": "q = (1/5, 1/15, −1/5)", "equivalent_wavevectors": 4, "frequency_cm-1": 13, "speed_km_per_s": 1.8, "lifetime_ps": 23, "percent_of_heat": 0.7}], "heat_capacity_weighted_anharmonic_linewidth_percent_of_frequency": 6.8, "cubic_forces_at_classical_thermal_displacements_percent_of_harmonic": 17, "four_phonon_percent_of_heat_carrying_phonons_scattering": 24, "tunnelling_percent_of_conductivity": 17}, "structure": {"cell": {"a": 15.302, "b": 3.91, "c": 11.586, "beta": 124.03}, "sites": [["Sb", "4i", 0.1174, 0, 0.4148], ["Sb", "4i", 0.1868, 0, 0.0783], ["S", "4i", 0.168, 0, 0.8527], ["S", "4i", 0.2874, 0, 0.6442], ["S", "4i", 0.4187, 0, 0.4486], ["S", "4i", 0.4686, 0, 0.0597]], "relaxed_in": "r²SCAN+rVV10", "starting_structure": "a calculated one from the Open Quantum Materials Database"}, "ground_state": {"method": "r²SCAN+rVV10", "program": "dft", "energy_above_hull_meV_per_atom": 7, "magnetic_order": "none"}, "notes_on_the_results": {"notes": ["The direction of the lowest principal value lies 1° from the normal to a and b.", "The lowest value by direction isn't settled, since much of it is tunnelling between modes, which this method overestimates across weakly bound layers or chains. So only the highest counts as a value.", "The conductivity would be 45% higher without four-phonon scattering, and 5% lower in the relaxation-time approximation.", "Our own correction for the longest sound waves, which phono3py's mesh samples poorly, gives 5% of the conductivity.", "Tunnelling isn't calculated again for the mean values without four-phonon scattering, with one isotope of each element and in grains, but is held at 0.29 W/(m K).", "By the fitted force constants, the lowest optical mode at Γ is 23 cm⁻¹, moving the atoms mostly along b, with 92% of its kinetic energy on Sb (51% on Sb1 and 41% on Sb2); and the lowest mode of the waves that double the cell, at the zone-boundary point q = (1, 0, 0), is 15 cm⁻¹, moving the atoms mostly along b, with 85% of its kinetic energy on Sb (71% on Sb1 and 15% on Sb2) and 15% on S. Under 40 cm⁻¹ the fit can be off by tens of cm⁻¹, and can hide a weak instability.", "At 300 K its phonons are strongly damped. Heat then also shifts their frequencies, which is left out, and can change the value by a third or more.", "A separate calculation of its harmonic spectrum, by frozen waves, found no imaginary mode at its own wavevectors."]}, "run_times": {"this_property": ["Drawing of randomly displaced supercells: 1 s on 4 vCPUs (Intel Xeon).", "r²SCAN+rVV10 single point, 122 runs: from 7 s (48 atoms, 4 k-points) to 46 s (60 atoms, 18 k-points) on 16 vCPUs (AMD EPYC), summing to 30 min.", "r²SCAN DFPT permittivity and Born charges with their ground state (12 atoms, 54 k-points, further k-points of its own for the field's response): 45 s on 16 vCPUs (AMD EPYC).", "phono3py and FourPhonon, phonon Boltzmann transport with three-phonon scattering and randomly sampled four-phonon processes, after a fit of force constants to given forces (12 atoms, 750 three-phonon q-points): 10 min on 16 vCPUs (AMD EPYC).", "Together these used 11 vCPU-hours."]}}